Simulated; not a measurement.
{"material": "amorphous SiO₂/largely crystalline HfO₂ with an oxide layer of 75% Sr and 25% Tc", "family": "dipole layers between amorphous silica and largely crystalline hafnia", "design": {"dopant": "Tc", "codopant": "Sr", "share": 75}, "added_cations_1e14_per_cm2": {"Sr": 5.44, "Tc": 1.81}, "method": "Learned potentials made this structure. NEP89 quenched the two films, and PET-MAD relaxed them, and then, with every mass set to 25 u, melted the middle of the stack at 5000 K, held it at 3200 K for 4.5 ps, cooled it to 1400 K in 9 ps and then to 100 K, and relaxed it. r²SCAN at 500 eV (PAW, Γ point, dipole correction) then relaxed it for up to 12 steps, towards 0.12 eV/Å. Atoms tagged 0 stayed where the potentials put them, and those tagged 2 moved as one body. The undoped stacks' and crystalline oxides' values were calculated beforehand in the DFT code, with the same PAW files. A threshold shift is the vacuum step of a blank, which is the same stack with a layer of HfO₂, less this stack's. In trials with Tc alone, no chain of bonds joined the silica to the hafnia in 8 of 11 cells. The shift of such a cell is that of two separate faces with the oxide between them, and not of a bonded gate stack.", "check_against_measurements": "This method missed its check: for six elements, differences between mean shifts were 0.32 V off, where 0.25 was allowed and predicting no change gives 0.44. That supports a large change's direction, and not its size. The other quantities are unchecked. Measured with Sr alone, in other stacks: the most negative of five caps of unknown dose (Kirsch et al., Applied Physics Letters, 2008), whose shifts were 0.25 to 0.6 V in size (Sivasubramani et al., VLSI Symposium 2007). No measured shift was compared for Tc.", "limits": "There is no silicon channel, gate metal or fixed charge, and the layer was put at the interface by hand. The potentials have no explicit long-range electrostatics. PET-MAD's energies favour large dipoles more than r²SCAN's do, so it probably exaggerates differences between layers. The slab's free faces can set its gap. The melt's height is fixed by an assumed volume for each oxide, which the added thickness mostly repeats.", "note": "This is one small glass. Its step scatters from glass to glass by 0.6 to 1.2 V, depending on the layer, so only the mean of many is a prediction. A state's shares are as the DFT code divides it among the atoms, and another division would give other shares.", "zero_of_the_shifts": "The blank only adds HfO₂ to HfO₂, which should shift nothing, yet its vacuum step lies 0.26 ± 0.05 V from that of the stack with no layer, for an unknown cause. So the zero of these shifts is unsure by about that much, and those from the blank were mostly more negative than the measured ones.", "threshold_shift_of_all_cells_V": {"mean": -0.883, "standard_error": 0.09, "cells": 110, "mean_from_the_stack_with_no_layer": -0.602}, "r2SCAN": {"vacuum_step_hafnia_less_silica_eV": -0.953, "slab_gap_eV": 1.111, "highest_filled_state_shares": {"O": 0.93, "Si": 0.04, "Hf": 0.0, "Sr": 0.03, "Tc": 0.0}, "lowest_empty_state_shares": {"O": 0.48, "Si": 0.0, "Hf": 0.01, "Sr": 0.01, "Tc": 0.5}, "threshold_shift_V": -0.314, "largest_force_left_eV_per_angstrom": 0.232, "dopants": {"Sr": {"effective_coordination_number": 5.14, "oxygen_bond_angstrom": 2.511, "share_of_its_oxygens_on_Si": 0.6, "share_of_its_oxygens_on_Hf": 0.4}, "Tc": {"effective_coordination_number": 4.03, "oxygen_bond_angstrom": 1.756, "share_of_its_oxygens_on_Si": 0.0, "share_of_its_oxygens_on_Hf": 0.5}}, "Si_O_Si_bridges": 45, "oxygens_on_one_Si": 7, "O_O_bonds": 0}, "structure_from_the_learned_potentials": {"cell_angstrom": [10.5, 10.5, 30.0], "elements": "O O Si O O O O O O Si Si O Si Si Si O O O Si O O O Si O O O Si Si O O Si O O O Si O Si O O Si O O O O O Si O Si O Si Si O O Si Si Si O O O O O Si O O O O Si Si O O O O Hf O O Hf Hf O O Hf O O O Hf O O O O O O O O O Hf O O O Hf Hf O O Hf O Hf O O Hf O Hf O Hf O O O Hf O Hf Hf O O O O O Hf Hf O Hf Hf Hf Hf O O O O O O Hf O O O O Hf O O Sr O O O Tc Sr Sr O Tc O Sr O O O Sr O O O O O Sr", "tags": "011110111000001011111011111000010110111000100010011000110110111011010101211221211111222112112222112221111222212121111222221121121111112211222222111111111111111111111", "positions_angstrom": [[4.499, 5.243, 8.168], [1.588, 2.196, 9.959], [9.07, 4.629, 13.076], [7.888, 5.536, 13.731], [3.658, 8.496, 12.042], [5.368, 9.921, 7.998], [1.893, 1.457, 15.361], [6.793, 9.784, 11.95], [10.402, 6.384, 10.292], [0.792, 3.009, 8.818], [7.914, 2.068, 6.544], [8.447, 5.785, 8.677], [2.76, 0.124, 5.804], [0.438, 2.083, 6.033], [9.36, 5.152, 9.933], [2.792, 8.955, 5.39], [10.442, 4.902, 13.835], [6.296, 7.381, 11.954], [10.454, 7.629, 11.333], [8.799, 4.883, 11.486], [8.928, 8.241, 11.438], [0.823, 3.657, 5.649], [4.668, 7.199, 11.754], [6.176, 1.001, 10.002], [7.886, 8.192, 13.844], [8.641, 3.106, 13.41], [1.61, 1.797, 11.526], [3.788, 9.513, 8.191], [1.086, 4.467, 8.099], [6.609, 2.054, 5.539], [2.963, 7.455, 6.221], [4.462, 6.769, 10.215], [4.731, 3.863, 5.914], [8.323, 1.292, 11.62], [4.878, 5.228, 9.748], [4.02, 1.155, 5.385], [3.353, 4.381, 12.348], [1.14, 8.655, 10.874], [4.358, 5.978, 12.756], [8.201, 5.135, 7.22], [9.337, 1.757, 5.791], [6.716, 5.608, 6.651], [0.2, 1.754, 12.285], [8.079, 3.522, 7.248], [2.84, 0.066, 7.423], [6.01, 0.874, 8.413], [1.983, 5.282, 12.33], [5.057, 2.26, 6.071], [9.622, 5.495, 6.45], [9.224, 1.606, 12.949], [6.77, 0.835, 11.508], [3.342, 8.028, 7.698], [1.396, 0.926, 5.343], [5.08, 5.308, 6.638], [2.605, 9.344, 11.098], [1.163, 5.964, 13.523], [7.493, 1.018, 7.734], [2.338, 0.318, 11.797], [4.344, 1.702, 16.254], [1.676, 6.366, 6.238], [3.965, 4.282, 10.805], [7.739, 6.834, 14.737], [9.954, 3.646, 9.613], [4.261, 6.503, 5.84], [3.394, 9.64, 9.745], [0.354, 7.256, 12.884], [0.707, 5.04, 6.587], [7.515, 8.398, 12.249], [0.707, 1.94, 7.615], [2.556, 2.816, 12.289], [5.08, 1.998, 7.684], [5.875, 1.674, 12.509], [8.976, 4.78, 23.118], [5.455, 10.421, 21.134], [0.263, 9.926, 19.207], [3.724, 2.193, 24.223], [7.224, 2.194, 24.225], [5.757, 4.43, 17.216], [5.473, 6.142, 24.598], [2.039, 9.0, 18.792], [2.093, 10.266, 20.927], [4.006, 7.513, 18.556], [8.817, 7.58, 20.761], [8.923, 9.0, 19.046], [0.22, 8.916, 22.842], [8.977, 3.337, 24.647], [3.724, 8.915, 22.839], [5.479, 7.633, 20.493], [6.807, 9.846, 19.194], [3.728, 6.194, 22.64], [7.255, 4.928, 19.245], [1.529, 8.429, 17.046], [7.218, 8.914, 22.84], [8.969, 10.028, 23.125], [7.222, 6.195, 22.64], [8.97, 0.894, 24.597], [2.005, 5.052, 21.012], [0.085, 6.438, 20.433], [5.472, 10.032, 23.128], [7.228, 3.665, 22.831], [1.973, 3.335, 24.641], [0.242, 1.02, 20.509], [5.482, 2.34, 20.67], [5.417, 3.742, 19.209], [9.056, 5.003, 20.964], [0.224, 6.196, 22.638], [5.477, 4.782, 23.116], [5.473, 0.897, 24.604], [0.221, 7.439, 24.228], [8.878, 10.261, 20.836], [3.722, 7.44, 24.228], [0.329, 4.898, 19.084], [8.968, 8.583, 24.652], [5.409, 5.062, 20.94], [9.044, 3.634, 19.355], [8.79, 9.991, 17.304], [7.158, 6.486, 20.576], [0.222, 2.192, 24.222], [1.972, 6.14, 24.594], [3.726, 3.664, 22.83], [1.972, 0.893, 24.595], [0.22, 0.945, 22.638], [10.071, 7.369, 18.659], [7.154, 1.065, 20.523], [7.219, 7.439, 24.229], [3.66, 4.909, 19.073], [1.985, 3.664, 19.456], [1.972, 10.027, 23.123], [7.342, 5.631, 17.282], [3.716, 6.391, 20.45], [1.925, 7.477, 20.176], [8.956, 2.232, 20.802], [3.724, 2.377, 18.844], [8.862, 6.838, 15.894], [3.73, 0.945, 22.64], [1.972, 8.583, 24.65], [3.795, 1.001, 20.537], [0.222, 2.395, 18.963], [7.22, 0.945, 22.641], [0.224, 3.665, 22.828], [5.469, 8.586, 24.657], [1.976, 4.779, 23.116], [8.973, 6.142, 24.596], [5.475, 3.339, 24.643], [10.135, 9.209, 15.536], [6.391, 6.52, 15.56], [6.349, 4.768, 10.04], [2.156, 3.52, 17.114], [2.722, 1.861, 16.825], [4.197, 5.476, 15.45], [6.302, 4.059, 12.221], [7.106, 7.384, 18.506], [5.447, 8.709, 18.591], [4.188, 3.806, 13.673], [3.926, 1.391, 13.713], [5.604, 8.937, 16.946], [2.008, 2.252, 20.825], [4.055, 9.929, 19.033], [0.425, 5.931, 16.854], [8.783, 4.23, 17.25], [7.309, 2.322, 18.818], [9.156, 0.705, 14.261], [2.163, 0.595, 17.835], [1.912, 6.23, 14.886], [8.117, 1.665, 16.558]]}, "structure_after_r2SCAN": {"cell_angstrom": [10.5, 10.5, 30.0], "elements": "O O Si O O O O O O Si Si O Si Si Si O O O Si O O O Si O O O Si Si O O Si O O O Si O Si O O Si O O O O O Si O Si O Si Si O O Si Si Si O O O O O Si O O O O Si Si O O O O Hf O O Hf Hf O O Hf O O O Hf O O O O O O O O O Hf O O O Hf Hf O O Hf O Hf O O Hf O Hf O Hf O O O Hf O Hf Hf O O O O O Hf Hf O Hf Hf Hf Hf O O O O O O Hf O O O O Hf O O Sr O O O Tc Sr Sr O Tc O Sr O O O Sr O O O O O Sr", "tags": "011110111000001011111011111000010110111000100010011000110110111011010101211221211111222112112222112221111222212121111222221121121111112211222222111111111111111111111", "positions_angstrom": [[4.499, 5.243, 8.168], [1.609, 2.203, 9.938], [9.057, 4.744, 13.033], [7.864, 5.653, 13.656], [3.61, 8.536, 12.02], [5.368, 9.921, 7.998], [1.855, 1.621, 15.195], [6.86, 9.845, 11.733], [10.479, 6.396, 10.169], [0.792, 3.009, 8.818], [7.914, 2.068, 6.544], [8.447, 5.785, 8.677], [2.76, 0.124, 5.804], [0.438, 2.083, 6.033], [9.401, 5.174, 9.892], [2.792, 8.955, 5.39], [10.414, 5.004, 13.826], [6.254, 7.462, 11.905], [10.453, 7.652, 11.188], [8.846, 4.994, 11.448], [8.911, 8.224, 11.251], [0.823, 3.657, 5.649], [4.63, 7.253, 11.709], [6.109, 1.12, 9.987], [7.923, 8.322, 13.667], [8.606, 3.224, 13.345], [1.611, 1.836, 11.508], [3.788, 9.513, 8.191], [1.086, 4.467, 8.099], [6.609, 2.054, 5.539], [2.963, 7.455, 6.221], [4.42, 6.82, 10.175], [4.731, 3.863, 5.914], [8.319, 1.439, 11.497], [4.873, 5.282, 9.739], [4.02, 1.155, 5.385], [3.35, 4.408, 12.306], [1.118, 8.715, 10.772], [4.311, 6.03, 12.7], [8.201, 5.135, 7.22], [9.337, 1.757, 5.791], [6.716, 5.608, 6.651], [0.188, 1.878, 12.242], [8.079, 3.522, 7.248], [2.84, 0.066, 7.423], [6.01, 0.874, 8.413], [1.949, 5.266, 12.273], [5.057, 2.26, 6.071], [9.622, 5.495, 6.45], [9.191, 1.743, 12.841], [6.782, 0.918, 11.446], [3.342, 8.028, 7.698], [1.396, 0.926, 5.343], [5.08, 5.308, 6.638], [2.576, 9.387, 11.066], [1.143, 6.028, 13.423], [7.493, 1.018, 7.734], [2.282, 0.337, 11.797], [4.284, 1.891, 16.153], [1.676, 6.366, 6.238], [3.966, 4.318, 10.771], [7.687, 6.998, 14.588], [9.958, 3.647, 9.613], [4.261, 6.503, 5.84], [3.403, 9.69, 9.741], [0.328, 7.288, 12.743], [0.707, 5.04, 6.587], [7.518, 8.448, 12.073], [0.707, 1.94, 7.615], [2.59, 2.83, 12.249], [5.08, 1.998, 7.684], [5.936, 1.69, 12.542], [8.806, 5.016, 22.879], [5.254, 10.633, 20.864], [-0.032, 10.418, 18.877], [3.555, 2.429, 23.985], [7.055, 2.43, 23.987], [5.652, 4.587, 17.005], [5.304, 6.378, 24.36], [1.528, 9.211, 18.507], [1.884, 10.486, 20.65], [4.484, 7.377, 17.962], [8.716, 7.781, 20.466], [8.727, 9.276, 18.84], [0.051, 9.153, 22.603], [8.807, 3.574, 24.409], [3.554, 9.152, 22.6], [5.309, 7.837, 20.261], [6.646, 10.002, 18.963], [3.559, 6.43, 22.401], [7.089, 5.169, 19.038], [1.426, 8.72, 16.674], [7.049, 9.151, 22.602], [8.799, 10.265, 22.886], [7.053, 6.432, 22.401], [8.8, 1.13, 24.359], [1.803, 5.304, 20.787], [0.024, 6.668, 20.249], [5.302, 10.268, 22.889], [7.059, 3.902, 22.593], [1.804, 3.571, 24.402], [0.053, 1.34, 20.298], [5.304, 2.551, 20.46], [5.278, 3.935, 18.996], [8.936, 5.251, 20.727], [0.055, 6.432, 22.4], [5.307, 5.018, 22.878], [5.303, 1.133, 24.366], [0.051, 7.675, 23.989], [8.687, 10.486, 20.627], [3.553, 7.676, 23.989], [0.178, 5.223, 18.836], [8.799, 8.82, 24.414], [5.288, 5.263, 20.722], [8.874, 3.894, 19.138], [8.584, 10.14, 17.046], [7.011, 6.744, 20.344], [0.053, 2.429, 23.983], [1.802, 6.376, 24.356], [3.557, 3.9, 22.591], [1.803, 1.13, 24.356], [0.051, 1.181, 22.4], [10.294, 7.902, 18.556], [6.96, 1.284, 20.296], [7.049, 7.676, 23.99], [3.512, 5.11, 18.874], [1.823, 3.913, 19.235], [1.802, 10.263, 22.884], [7.198, 5.838, 17.085], [3.658, 6.6, 20.259], [2.0, 7.683, 19.814], [8.766, 2.474, 20.572], [3.576, 2.558, 18.64], [8.774, 7.024, 15.775], [3.56, 1.181, 22.402], [1.802, 8.819, 24.412], [3.59, 1.182, 20.311], [0.068, 2.725, 18.771], [7.05, 1.182, 22.403], [0.055, 3.901, 22.589], [5.3, 8.823, 24.418], [1.806, 5.015, 22.878], [8.803, 6.378, 24.358], [5.305, 3.576, 24.404], [9.963, 9.378, 15.269], [6.301, 6.751, 15.357], [6.353, 4.878, 10.06], [2.041, 3.696, 16.929], [2.644, 2.041, 16.67], [4.137, 5.645, 15.323], [6.29, 4.102, 12.21], [7.123, 7.633, 18.269], [5.312, 8.912, 18.216], [4.195, 3.855, 13.627], [3.941, 1.412, 13.676], [5.53, 9.425, 16.625], [1.854, 2.5, 20.606], [3.901, 9.861, 18.785], [0.372, 6.202, 16.648], [8.638, 4.455, 17.062], [7.129, 2.542, 18.608], [9.064, 0.827, 14.13], [2.074, 0.768, 17.679], [1.896, 6.37, 14.761], [7.936, 1.831, 16.33]]}, "run_times": ["melt and quench of 2 cells with the learned potential PET-MAD, 64 runs (165 atoms): 2,570 to 5,866 s each on 4 vCPUs (AMD EPYC, Intel Xeon).", "r²SCAN relaxation, 127 runs (165 atoms): 171 to 1,228 s each on 16 vCPUs (AMD EPYC, Intel Xeon).", "HSE06 single point, 4 runs (165 atoms): 699 to 2,235 s each on 16 vCPUs (AMD EPYC, Intel Xeon)."]}